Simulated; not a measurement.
{"material": "amorphous SiO₂/largely crystalline HfO₂ with an oxide layer of 50% Sm and 50% V", "family": "dipole layers between amorphous silica and largely crystalline hafnia", "design": {"dopant": "Sm", "codopant": "V", "share": 50}, "added_cations_1e14_per_cm2": {"Sm": 3.63, "V": 3.63}, "method": "Learned potentials made this structure. NEP89 quenched the two films, and PET-MAD relaxed them, and then, with every mass set to 25 u, melted the middle of the stack at 5000 K, held it at 3200 K for 4.5 ps, cooled it to 1400 K in 9 ps and then to 100 K, and relaxed it. r²SCAN in our DFT code at 500 eV (PAW, Γ point, dipole correction) then relaxed it for up to 12 steps, towards 0.12 eV/Å. Atoms tagged 0 stayed where the potentials put them, and those tagged 2 moved as one body. The undoped stacks' and crystalline oxides' values were calculated beforehand in our DFT code, with the same PAW files. A threshold shift is the vacuum step of a blank, which is the same stack with a layer of HfO₂, less this stack's. The learned potential is poor for open 4f shells, so it melted Y in place of Sm, and only the DFT relaxation tells the two apart. There Sm is trivalent, with its 4f electrons held in the core, so their levels are left out of the gap.", "check_against_measurements": "This method missed its check: for six elements, differences between mean shifts were 0.32 V off, where 0.25 was allowed and predicting no change gives 0.44. That supports a large change's direction, and not its size. The other quantities are unchecked. No measured shift was compared for Sm. No measured shift was compared for V.", "limits": "There is no silicon channel, gate metal or fixed charge, and the layer was put at the interface by hand. The potentials have no explicit long-range electrostatics. PET-MAD's energies favour large dipoles more than r²SCAN's do, so it probably exaggerates differences between layers. The slab's free faces can set its gap. The melt's height is fixed by an assumed volume for each oxide, which the added thickness mostly repeats.", "note": "This is one small glass. Its step scatters from glass to glass by 0.6 to 1.2 V, depending on the layer, so only the mean of many is a prediction. A state's shares are as our DFT code divides it among the atoms, and another division would give other shares.", "caution": "Some of these results are doubtful; see the notes after them.", "zero_of_the_shifts": "The blank only adds HfO₂ to HfO₂, which should shift nothing, yet its vacuum step lies 0.26 ± 0.05 V from that of the stack with no layer, for an unknown cause. So the zero of these shifts is unsure by about that much, and those from the blank were mostly more negative than the measured ones. This layer's mean shift is negative from the blank and positive from the stack with no layer, so the calculation doesn't show which way it moves a threshold.", "threshold_shift_of_all_cells_V": {"mean": -0.241, "standard_error": 0.066, "cells": 127, "mean_from_the_stack_with_no_layer": 0.026}, "r2SCAN": {"vacuum_step_hafnia_less_silica_eV": -0.66, "slab_gap_eV": 1.961, "highest_filled_state_shares": {"O": 0.95, "Si": 0.0, "Hf": 0.04, "V": 0.0, "Sm": 0.0}, "lowest_empty_state_shares": {"O": 0.27, "Si": 0.02, "Hf": 0.0, "V": 0.71, "Sm": 0.0}, "threshold_shift_V": -0.967, "largest_force_left_eV_per_angstrom": 1.61, "dopants": {"Sm": {"effective_coordination_number": 5.95, "oxygen_bond_angstrom": 2.361, "share_of_its_oxygens_on_Si": 0.33, "share_of_its_oxygens_on_Hf": 0.43}, "V": {"effective_coordination_number": 3.99, "oxygen_bond_angstrom": 1.73, "share_of_its_oxygens_on_Si": 0.35, "share_of_its_oxygens_on_Hf": 0.24}}, "Si_O_Si_bridges": 41, "oxygens_on_one_Si": 13, "O_O_bonds": 0}, "structure_from_the_learned_potentials": {"cell_angstrom": [10.5, 10.5, 30.0], "elements": "O O O Si O Si Si Si O O O O O O Si O Si Si O O O O O O Si O Si O O Si Si Si O Si O O O Si Si O O O O O O O O Si O O O Si O Si O O O O O O Si O Si O Si O Si O Si O Si O O O O O O O Hf O O O O O O Hf Hf Hf O Hf O Hf O O Hf O O O O O O O O O O Hf O O Hf O O O O Hf O Hf Hf O O O O Hf O Hf O O Hf O O O Hf Hf O O Hf Hf Hf Hf O Hf Hf O O Hf V O O O Sm Sm Sm V O O O O O V O O V Sm O O O O O O", "tags": "101000111111111001111000110001010101111100111011101011100000001001110000112112112122122211111222121211211222112211112222212112211111212222212221111111111111111111111111", "positions_angstrom": [[8.288, 7.644, 12.669], [4.009, 0.845, 5.95], [3.347, 2.289, 18.754], [4.506, 9.771, 6.065], [3.148, 3.468, 6.418], [2.521, 4.906, 7.014], [3.581, 5.112, 9.967], [9.143, 2.928, 9.444], [5.139, 9.92, 12.739], [10.035, 6.048, 11.303], [2.022, 2.062, 16.391], [1.282, 1.401, 12.435], [2.098, 5.346, 10.572], [2.444, 10.275, 14.163], [8.676, 0.783, 14.173], [4.399, 2.02, 8.31], [7.486, 9.611, 6.257], [4.002, 2.281, 9.898], [8.6, 1.97, 12.988], [2.415, 2.282, 10.251], [6.402, 3.913, 17.014], [7.993, 0.663, 6.115], [10.472, 0.589, 6.5], [8.596, 8.468, 5.842], [4.749, 10.278, 11.184], [7.505, 6.286, 10.536], [9.773, 7.464, 6.398], [3.448, 8.718, 5.354], [9.188, 4.302, 8.528], [1.122, 2.397, 11.201], [3.411, 1.947, 7.013], [7.897, 3.177, 12.248], [0.634, 7.739, 5.509], [2.148, 2.862, 17.73], [2.069, 1.305, 7.671], [2.935, 7.782, 12.241], [5.96, 7.879, 11.738], [8.78, 7.074, 11.218], [0.93, 5.325, 11.682], [8.049, 3.184, 10.659], [2.666, 6.396, 6.306], [0.243, 10.16, 8.895], [9.233, 8.345, 10.305], [4.42, 3.771, 10.268], [1.443, 5.838, 13.117], [9.349, 5.873, 6.325], [5.791, 9.812, 10.01], [2.125, 8.752, 11.296], [0.898, 9.399, 12.182], [8.902, 1.745, 8.394], [4.799, 1.389, 10.978], [9.834, 4.478, 7.039], [4.606, 6.071, 10.732], [1.078, 0.055, 13.307], [10.414, 2.269, 10.156], [1.863, 9.152, 7.194], [10.144, 7.732, 7.975], [6.03, 9.548, 5.484], [9.42, 3.087, 6.234], [0.948, 4.583, 7.188], [9.185, 1.55, 6.793], [3.348, 5.159, 8.371], [5.971, 6.857, 10.495], [7.209, 9.273, 7.819], [2.166, 7.961, 6.08], [10.219, 0.265, 14.187], [10.488, 8.594, 9.302], [0.647, 3.765, 11.934], [1.078, 0.036, 7.556], [4.611, 9.432, 7.663], [5.838, 8.989, 8.617], [5.655, 7.423, 9.006], [5.531, 2.589, 14.991], [5.923, 4.196, 20.859], [1.722, 4.293, 24.594], [8.786, 2.455, 18.956], [8.383, 7.696, 20.502], [4.161, 0.784, 24.644], [6.499, 1.995, 16.641], [9.721, 7.417, 17.194], [1.757, 2.546, 22.637], [6.124, 8.026, 14.407], [1.721, 0.793, 24.59], [6.973, 7.787, 24.594], [0.642, 0.881, 20.962], [5.598, 4.287, 23.12], [0.35, 4.289, 23.118], [8.266, 6.036, 24.218], [0.634, 4.172, 20.955], [7.264, 2.52, 20.506], [3.191, 0.824, 20.746], [1.976, 6.056, 20.499], [3.173, 7.768, 20.884], [4.163, 4.286, 24.644], [5.598, 0.785, 23.121], [9.411, 0.789, 24.646], [8.67, 9.678, 18.949], [1.759, 9.537, 22.636], [5.905, 7.828, 21.047], [9.414, 4.288, 24.644], [0.66, 9.632, 19.026], [0.637, 7.894, 20.957], [9.73, 2.54, 22.828], [4.59, 5.701, 16.651], [8.307, 5.736, 18.685], [8.265, 9.536, 24.22], [9.735, 9.541, 22.83], [4.482, 2.536, 22.831], [7.279, 9.524, 20.512], [0.887, 2.621, 18.826], [7.008, 6.038, 22.635], [9.733, 6.038, 22.825], [7.856, 5.906, 15.693], [2.156, 2.611, 20.606], [8.423, 4.298, 20.71], [9.846, 4.267, 19.254], [8.264, 2.538, 24.221], [4.483, 9.535, 22.828], [7.009, 9.532, 22.637], [6.973, 4.29, 24.591], [1.723, 7.786, 24.588], [4.64, 0.649, 19.158], [1.759, 6.034, 22.632], [9.935, 7.961, 19.187], [8.112, 1.29, 15.583], [4.483, 6.035, 22.828], [0.347, 0.791, 23.121], [5.872, 0.748, 20.939], [3.397, 9.512, 18.973], [4.854, 0.856, 16.937], [2.045, 9.569, 20.528], [9.827, 0.765, 19.421], [9.415, 7.786, 24.64], [8.423, 0.78, 20.866], [0.35, 7.787, 23.116], [5.601, 7.785, 23.121], [3.014, 6.035, 24.216], [3.013, 2.537, 24.219], [4.163, 7.785, 24.644], [7.155, 5.98, 20.49], [3.014, 9.534, 24.218], [7.007, 2.536, 22.638], [6.97, 0.786, 24.591], [4.597, 7.89, 19.453], [6.85, 8.657, 13.083], [9.913, 4.575, 17.114], [1.357, 8.08, 10.023], [3.025, 7.712, 16.083], [3.593, 1.531, 15.084], [3.836, 8.299, 14.018], [6.048, 4.811, 15.004], [8.893, 5.922, 17.005], [3.154, 4.378, 20.483], [6.081, 2.194, 18.853], [2.946, 3.409, 13.913], [3.22, 9.859, 10.773], [4.145, 5.875, 14.021], [2.651, 5.034, 14.116], [3.042, 6.678, 18.637], [5.717, 6.224, 19.094], [3.036, 6.236, 16.881], [4.811, 4.267, 18.695], [1.976, 5.356, 15.636], [7.126, 4.262, 13.021], [7.739, 10.105, 13.544], [2.629, 4.388, 17.754], [5.915, 9.458, 19.02], [0.414, 6.068, 19.232]]}, "structure_after_r2SCAN": {"cell_angstrom": [10.5, 10.5, 30.0], "elements": "O O O Si O Si Si Si O O O O O O Si O Si Si O O O O O O Si O Si O O Si Si Si O Si O O O Si Si O O O O O O O O Si O O O Si O Si O O O O O O Si O Si O Si O Si O Si O Si O O O O O O O Hf O O O O O O Hf Hf Hf O Hf O Hf O O Hf O O O O O O O O O O Hf O O Hf O O O O Hf O Hf Hf O O O O Hf O Hf O O Hf O O O Hf Hf O O Hf Hf Hf Hf O Hf Hf O O Hf V O O O Sm Sm Sm V O O O O O V O O V Sm O O O O O O", "tags": "101000111111111001111000110001010101111100111011101011100000001001110000112112112122122211111222121211211222112211112222212112211111212222212221111111111111111111111111", "positions_angstrom": [[8.332, 7.733, 12.646], [4.009, 0.845, 5.95], [3.992, 2.502, 18.531], [4.506, 9.771, 6.065], [3.148, 3.468, 6.418], [2.521, 4.906, 7.014], [3.617, 5.097, 9.964], [9.28, 2.92, 9.402], [5.354, 10.031, 12.728], [10.129, 6.152, 11.343], [2.699, 2.302, 16.137], [1.277, 1.473, 12.395], [2.119, 5.123, 10.634], [2.707, 10.298, 13.937], [9.022, 0.751, 14.161], [4.399, 2.02, 8.31], [7.486, 9.611, 6.257], [4.117, 2.333, 9.904], [9.085, 1.91, 12.986], [2.564, 2.389, 10.357], [6.946, 4.208, 16.777], [7.993, 0.663, 6.115], [10.472, 0.589, 6.5], [8.596, 8.468, 5.842], [4.887, 10.305, 11.168], [7.509, 6.336, 10.576], [9.773, 7.464, 6.398], [3.448, 8.718, 5.354], [9.188, 4.302, 8.528], [1.166, 2.431, 11.134], [3.411, 1.947, 7.013], [8.841, 3.334, 12.32], [0.634, 7.739, 5.509], [2.766, 3.017, 17.529], [2.069, 1.305, 7.671], [2.878, 7.674, 12.179], [5.931, 7.912, 11.797], [8.816, 7.099, 11.221], [0.924, 5.273, 11.73], [8.413, 3.172, 10.749], [2.666, 6.396, 6.306], [0.243, 10.16, 8.895], [9.287, 8.358, 10.304], [4.588, 3.825, 10.187], [1.578, 5.597, 13.15], [9.349, 5.873, 6.325], [5.905, 9.823, 9.997], [2.207, 8.725, 11.212], [1.013, 9.482, 12.027], [8.902, 1.745, 8.394], [4.892, 1.406, 10.96], [9.834, 4.478, 7.039], [4.574, 6.127, 10.73], [1.282, 0.062, 13.208], [10.696, 2.296, 9.863], [1.863, 9.152, 7.194], [10.144, 7.732, 7.975], [6.03, 9.548, 5.484], [9.42, 3.087, 6.234], [0.948, 4.583, 7.188], [9.185, 1.55, 6.793], [3.348, 5.159, 8.371], [5.964, 6.904, 10.53], [7.209, 9.273, 7.819], [2.166, 7.961, 6.08], [10.499, 0.084, 14.207], [10.527, 8.59, 9.289], [0.292, 3.73, 11.846], [1.078, 0.036, 7.556], [4.611, 9.432, 7.663], [5.838, 8.989, 8.617], [5.655, 7.423, 9.006], [6.107, 2.802, 14.767], [6.644, 4.456, 20.657], [2.461, 4.537, 24.401], [9.458, 2.707, 18.776], [9.104, 7.935, 20.289], [4.9, 1.028, 24.451], [7.033, 2.256, 16.458], [10.37, 7.686, 17.023], [2.496, 2.79, 22.445], [6.326, 8.118, 14.431], [2.46, 1.037, 24.398], [7.712, 8.031, 24.402], [1.363, 1.115, 20.777], [6.337, 4.531, 22.928], [1.089, 4.533, 22.926], [9.005, 6.28, 24.026], [1.334, 4.39, 20.728], [7.977, 2.766, 20.314], [3.912, 1.06, 20.554], [2.677, 6.284, 20.314], [3.886, 8.002, 20.7], [4.902, 4.53, 24.452], [6.337, 1.029, 22.929], [10.15, 1.032, 24.454], [9.378, 9.937, 18.774], [2.498, 9.781, 22.444], [6.628, 8.074, 20.852], [10.153, 4.532, 24.451], [1.374, 9.883, 18.832], [1.36, 8.14, 20.759], [10.468, 2.784, 22.636], [5.037, 6.036, 16.362], [8.985, 5.918, 18.479], [9.004, 9.779, 24.027], [10.474, 9.785, 22.638], [5.22, 2.779, 22.638], [7.993, 9.774, 20.32], [1.522, 2.742, 18.615], [7.747, 6.282, 22.442], [10.472, 6.282, 22.632], [8.542, 6.2, 15.518], [2.843, 2.831, 20.419], [9.144, 4.553, 20.528], [10.537, 4.502, 19.049], [9.002, 2.782, 24.029], [5.222, 9.778, 22.636], [7.748, 9.776, 22.445], [7.712, 4.534, 24.398], [2.462, 8.03, 24.395], [5.332, 0.873, 18.979], [2.498, 6.278, 22.439], [10.654, 8.232, 18.988], [8.603, 1.356, 15.572], [5.222, 6.279, 22.636], [1.086, 1.035, 22.928], [6.596, 1.005, 20.741], [4.093, 9.73, 18.775], [5.466, 1.043, 16.773], [2.756, 9.8, 20.337], [10.528, 1.017, 19.234], [10.154, 8.03, 24.448], [9.142, 1.038, 20.69], [1.089, 8.031, 22.923], [6.34, 8.029, 22.929], [3.753, 6.279, 24.024], [3.752, 2.781, 24.027], [4.902, 8.029, 24.452], [7.886, 6.234, 20.295], [3.753, 9.778, 24.026], [7.746, 2.78, 22.446], [7.709, 1.03, 24.398], [5.305, 8.127, 19.276], [6.959, 8.785, 13.078], [10.622, 4.825, 16.908], [1.447, 8.081, 9.919], [2.937, 7.609, 15.94], [4.212, 1.552, 14.759], [3.948, 8.207, 13.936], [6.664, 5.121, 14.746], [9.583, 6.173, 16.813], [3.848, 4.585, 20.381], [6.753, 2.441, 18.648], [3.413, 3.294, 13.406], [3.386, 9.791, 10.776], [4.528, 5.828, 13.677], [3.098, 4.883, 13.824], [3.792, 6.798, 18.511], [6.492, 6.524, 18.86], [3.461, 6.241, 16.772], [5.458, 4.557, 18.556], [2.718, 5.006, 15.44], [8.274, 4.498, 13.134], [7.917, 10.181, 13.585], [3.085, 4.6, 17.727], [6.614, 9.707, 18.844], [1.103, 6.322, 19.044]]}, "notes_on_the_results": {"known_limit": "Where our DFT code holds a lanthanide's 4f shell in the core, it uses pslibrary's PAW files with an added f projector. That projector was set by agreement with VASP, so a repeat in VASP isn't wholly independent. "}, "run_times": ["melt and quench of 2 cells with the learned potential PET-MAD, 64 runs (168 atoms): 2,203 to 5,305 s each on 4 vCPUs (AMD EPYC, Intel Xeon).", "r²SCAN relaxation in our DFT code, 128 runs (168 atoms): 153 to 782 s each on 16 vCPUs (AMD EPYC, Intel Xeon).", "HSE06 single point in our DFT code, 4 runs (168 atoms): 536 to 917 s each on 16 vCPUs (AMD EPYC)."]}